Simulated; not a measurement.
{"formula": "Rb2PtH4", "space_group": "P4_2/mnm", "property": "lattice thermal conductivity", "of": {"temperature_K": 300}, "method": {"name": "the phonons' Boltzmann equation with three-phonon, four-phonon and isotope scattering, and wave-like tunnelling between branches, on forces from r²SCAN", "program": "The DFT code, phono3py 4.13 and FourPhonon 1.3, with our own scripts for the force constants", "known_error": "In our tests near 300 K, some in PBEsol, crystals that were too anharmonic for this method or had imaginary modes came out at 0.3 to 4 times the measured value."}, "notes": ["The crystal is taken as perfectly ordered, and any mixing of its elements on one kind of site, as in a solid solution, would usually lower the conductivity, and greatly if their masses differ widely.", "Wavevectors q are in the reciprocal axes of the conventional cell.", "The values leave out spin–orbit coupling.", "The remaining notes are on the crystal's structure and ground state.", "The gap in r²SCAN is typically 20 to 30% too narrow, by our tests.", "With spin–orbit coupling a gap in r²SCAN is usually too narrow, so it needn't be nearer the real one than the gap without."], "caution": "Some of these results are doubtful; see the notes after them.", "values": {"conductivity_W_per_m_K": null}, "structure": {"cell": {"a": 5.866, "c": 8.422}, "sites": [["Rb", "4d", 0, 0.5, 0.25], ["Pt", "2a", 0, 0, 0], ["H", "4e", 0, 0, 0.1957], ["H", "4f", 0.1988, 0.1988, 0]], "relaxed_in": "r²SCAN", "starting_structure": "a calculated one from the Materials Project"}, "ground_state": {"method": "r²SCAN", "program": "dft", "energy_above_hull_meV_per_atom": 0, "magnetic_order": "none"}, "notes_on_the_results": {"notes": ["The conductivity isn't settled, since the calculation gives its phonons a mean width of 12.4% of their frequencies, which is too wide for the method, whose limit is 8%. That width may be the method's error, since the crystal has stiff bonds, with phonons up to 2073 cm⁻¹, and where such bonds swing, as in a molecular ion, this method can overstate four-phonon scattering. Without four-phonon scattering, whose calculated rates are unsure once they are so high, the mean width would be 2.1%. The fitted force constants give no imaginary phonon.", "The solution itself came to 2.09 W/(m K), as a mean over directions. That and the figures below may be far off, and count as no values. In our tests, crystals that were too anharmonic mostly came out at 0.4 to 0.9 times their measured conductivities, but CuI at 4 times. The force constants were fitted to the forces in 72 randomly displaced supercells, with Born charges found by perturbation theory with r²SCAN.", "By direction, the solution came to 2.10 W/(m K) in the plane of a and b, and 2.07 along c.", "The heat capacity is 1.20 MJ/(m³ K). In displacements as large as classical thermal motion's, the cubic forces are 22% of the harmonic ones. The strongest bonds set that figure, which says little of a loosely held atom. Over all the modes, most of which carry little heat, the phonons' widths are on average 12.4% of their frequencies, and would be 2.1% without four-phonon scattering. Four-phonon collisions make 17% of the scattering of those that carry the heat.", "Half of the heat is carried by phonons below 32 cm⁻¹, and nine tenths below 65, in a spectrum that reaches 2073 and whose widest gap runs from 872 to 1646. Half is carried by free paths of over 15 nm, in modes that hold 3.2% of the heat capacity. Half is carried by phonons that are faster than 1.2 km/s, and half by those that live longer than 11 ps. These medians follow whichever modes still carry the heat, so more scattering can raise them.", "By frequency, in steps of 10 cm⁻¹ from zero, the shares of the heat are 9, 19, 18, 20, 15, 6, 6 and 3%, with 4% above 80. By branch, counted from the lowest at each wavevector, the first 6 carry 22, 25, 21, 8, 8 and 2%, and the other 36 together 15%.", "These are the 8 modes with the largest shares of the heat on this mesh of 567 wavevectors, each with its number of equivalent wavevectors, its frequency, speed and lifetime, and their joint share: branch 2 at q = (1/9, 0, 0), ×4, 9 cm⁻¹, 1.3 km/s, 320 ps, 7.2%; branch 3 at q = (0, 0, 1/7), ×2, 13 cm⁻¹, 2.3 km/s, 100 ps, 2.8%; branch 2 at q = (1/9, 0, 1/7), ×8, 11 cm⁻¹, 1.3 km/s, 77 ps, 2.5%; branch 1 at q = (1/9, 1/9, 1/7), ×8, 13 cm⁻¹, 1.3 km/s, 66 ps, 1.9%; branch 1 at q = (1/9, 0, 1/7), ×8, 11 cm⁻¹, 1.3 km/s, 59 ps, 1.9%; branch 3 at q = (1/9, 1/9, 0), ×4, 22 cm⁻¹, 2.4 km/s, 27 ps, 1.7%; branch 3 at q = (1/9, 1/9, 1/7), ×8, 25 cm⁻¹, 2.3 km/s, 16 ps, 1.6%; branch 3 at q = (2/9, 1/9, 1/7), ×16, 36 cm⁻¹, 2.2 km/s, 10 ps, 1.5%. The modes nearest Γ also stand for the longer waves that the mesh misses, so their shares, and those of the lowest frequencies, depend on the mesh. The four-phonon rates are sampled at random, so the lifetime and share of a mode that is scattered mostly that way can be far off.", "It would be 22% higher without four-phonon scattering, the same with one isotope of each element, and 2% lower by relaxation times, which treat every collision as resisting the flow. Tunnelling between modes gives 25% of it, or 0.51 W/(m K), which is left out of the shares of the heat above. Our own correction for the longest sound waves, which phono3py's mesh samples poorly, gives 8% of the conductivity. In grains of 100 nm, whose walls scatter every phonon, it is 1.70 W/(m K), or 81% as much. That includes 0.51 W/(m K) of tunnelling, which was calculated again with the walls' scattering added to the modes' widths. Of the heat in those grains, tunnelling aside, half is carried below 36 cm⁻¹ and nine tenths below 69, and the lowest three branches carry 60%. With tunnelling, the conductivity within such a grain is 1.68 W/(m K) along a, 1.68 along b and 1.74 along c. Tunnelling isn't calculated again for the mean values without four-phonon scattering and with one isotope of each element, but is held at 0.51 W/(m K).", "By the fitted force constants, the lowest optical mode at Γ is 47 cm⁻¹, moving the atoms mostly perpendicular to c, with 75% of its kinetic energy on Pt and 23% on Rb; and the lowest mode of the waves that double the cell, at Z, is 22 cm⁻¹, moving the atoms mostly perpendicular to c, with 53% of its kinetic energy on Rb and 46% on Pt. Under 40 cm⁻¹ the fit can be off by tens of cm⁻¹, and can hide a weak instability. A mode can be low because its atoms are heavy, so these shares needn't show which atom is held most loosely.", "At 300 K its phonons are strongly damped. Heat then also shifts their frequencies, which is left out, and can change the value by a third or more. The widths and the four-phonon share may be too high, and the conductivity too low, since the crystal has stiff bonds, with phonons up to 2073 cm⁻¹, and where such bonds swing, as in a molecular ion, this method can overstate four-phonon scattering. Hydrogen's zero-point motion is large, and its effect on the force constants is left out. In our test, r²SCAN gave LiH 1.5 times its measured conductivity, and NaH 3 times a pressed pellet's.", "A separate calculation of its harmonic spectrum, by frozen waves, found no imaginary mode at its own wavevectors."]}, "run_times": {"this_property": ["Drawing of randomly displaced supercells: 1 s on 4 vCPUs (Intel Xeon).", "r²SCAN single point, 74 runs: from 7 s (42 atoms, 2×2×2 k-mesh) to 16 s (70 atoms, 12 k-points) on 16 vCPUs (AMD EPYC), summing to 12 min.", "r²SCAN single point, 2 runs (42 atoms, 6 k-points): 18 to 19 s each on 4 vCPUs (AMD EPYC).", "r²SCAN DFPT permittivity and Born charges with their ground state (14 atoms, 36 k-points, further k-points of its own for the field's response): 8 s on 16 vCPUs (AMD EPYC).", "phono3py and FourPhonon, phonon Boltzmann transport with three-phonon scattering and randomly sampled four-phonon processes, after a fit of force constants to given forces (14 atoms, 567 three-phonon q-points): 2.2 min on 16 vCPUs (Intel Xeon).", "Together these used 4.0 vCPU-hours."]}}